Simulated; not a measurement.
{"film": "amorphous Ga₂O₃", "defect": "an oxygen vacancy", "method": "Plane-wave PAW DFT in VASP 6.6.1, with the potentials In_d, Ga_d_GW, Zn, O and H, at 450 eV, in a periodic amorphous cell of about 72 metal atoms, made self-consistent at the one k-point (¼, ¼, ¼). Each run begins with a rough one in PBEsol, which in a charged cell gives a BRMIX warning, as it starts from neutral atoms. Every run is a single point at a structure that r²SCAN relaxed in our DFT code, in a cell that a learned potential had quenched. A defect's structure is a minimum from a search about one site. It needn't be the lowest there, nor its charge the stable one. The cell has one defect for about 100 O, and a uniform background cancels any charge. Its O are matched to the perfect film's by the least movement, which also names any vacant site, and a distance from the defect is from the nearest of that site and its H. r²SCAN and LAK are meta-GGAs, and HSE06 is a screened hybrid. A shift is a core electron's binding energy, as XPS sees it, less its element's mean in the perfect cell. An initial-state shift has no hole, and is that of the depth of r²SCAN's 1s level, for the metals too. A shift with the hole comes from the cost in total energy of taking an electron from one atom's O 1s, In 3d, Ga 2p or Zn 2p shell and out of the cell, while the valence electrons relax, without spin, and the atoms and the other core electrons are held. That cost less the 1s level's depth is set against its mean over eight O, or two atoms of that metal, drawn at random from the perfect cell, and the difference is added to the initial-state shift. A defect's cell is aligned with the perfect one on the levels of the half of the atoms that lie furthest from the defect. The atoms described are any hydroxyl's O, the nearest metal to any H on metal and, where electrons are trapped, the nearby metal or pair of metals whose spheres gain most s electrons in r²SCAN. Beside an H, those must also match the metals that hold the electrons in our DFT code. If that leaves no O or no metal, the most changed one is added, which is that within 4 Å whose 1s level the defect moves most, up or down. In, Ga and Zn count as bonded to O within 2.65, 2.35 and 2.5 Å, and to H within 2.45, 2.2 and 2.25, and H to O within 1.3.", "film's_making": "The film is modelled by 8 cubic, periodic and stoichiometric cells of 180 atoms, with no surface and no hydrogen of their own. A learned potential cooled each from a melt, at 10 K/ps from 1,900 to 700 K, at no pressure. r²SCAN relaxed the cells to zero pressure, though a cube keeps a shear stress of about 1 GPa, and aged them: it put a vacancy (neutral, and +2) or a proton at each O, or a hydride beside each metal atom, relaxed, undid that and relaxed again, and kept any form that was over 0.04 eV lower with no O–O or metal–metal bond. A wider search can still find lower ones. A sputtered or ALD film isn't made so, and its structure may differ.", "known_errors": "An initial-state shift can have the wrong sign beside a defect: in our first 450 or so defects, r²SCAN's hole added 0.4 to 1.0 eV at a hydroxyl, and took 0.3 to 1.0 eV from a metal with trapped electrons, 0.2 ± 0.1 from a hydride's metal and 0.1 ± 0.2 from an O beside a vacancy. Beside a charged defect that was alone, with no free carriers, the shifts would be roughly 0.2 eV higher for each positive charge and lower for each negative one, which can be 100% of them, and that isn't added. The few drawn atoms leave the zero of the shifts with a hole unsure by about 0.04 eV, or 8% of a shift of 0.5 eV. In five defects' cells, a cutoff of 600 eV or four k-points moved r²SCAN's shifts by at most 0.01 eV, or 2% of their mean size. Between gases, such shifts were within about 5% of those of PySCF with all electrons, though each metal had only two or three gases. No larger cell was tried, and no second code has repeated a film.", "lab_check": "Against hydroxyls' measured O 1s shifts in eight crystalline hydroxides and oxyhydroxides, r²SCAN's were 14% (0.16 eV) off on average, mostly too small, which passes our bar of 25%. LAK's and HSE06's were 12% off. In amorphous InGaZnO₄, ZnGa₂O₄ and ZnAl₂O₄, seven separations of O 1s from a metal's line, less the same in that metal's own oxide, were 92% (0.23 eV) off in r²SCAN, which misses that bar, though the sources themselves scatter by 0.1 to 0.3 eV. The shifts of metal–metal bonds in GaSe and InSe had the right sign and were 33% too small, but are too few for a test. No shift at a vacancy or a hydride was checked.", "series": "XPS shifts: oxygen vacancies in amorphous Ga₂O₃", "cell": {"name": "cell 8, site 156", "atoms_with_no_defect": "Ga72 O108", "side_Å": 12.96, "film's_density_g/cm³": 5.26}, "charge": "+2", "metals_about_the_vacant_site_in_the_perfect_film": "Ga3", "atoms_within_4_Å_of_the_defect_or_described_below,_by_their_numbers_in_this_cell,_xyz_in_Å": "the vacant site: 0.00 0.00 0.00; Ga 56: -0.41 -0.75 -1.17; O 151: 1.01 -1.22 -0.11; Ga 58: 0.56 -0.88 1.69; O 102: -1.96 -0.75 -0.03; Ga 18: 1.27 1.88 0.29; O 175: -0.36 2.37 -0.30; O 123: -0.54 0.50 2.32; O 98: 1.98 0.59 1.46; O 135: -0.16 0.52 -2.48; Ga 12: -2.21 0.23 1.56; O 110: 2.44 1.22 -1.03; O 173: -0.87 -2.23 1.73; O 95: -0.64 -2.40 -2.04; Ga 3: -0.50 2.50 -2.11; Ga 67: -2.33 -2.65 0.53; O 161: 1.71 -2.25 2.26; Ga 20: 2.41 -2.68 0.58; Ga 68: 3.66 0.32 0.00; O 109: -2.97 1.82 1.19", "atoms": [{"line": "O 1s of atom 151", "is": "the most changed O within 4 Å", "neighbours_(and_how_many_O_each_metal_has)": "Ga at 1.83 Å (4 O), Ga at 1.89 Å (5 O), Ga at 2.14 Å (5 O)", "from_the_defect_Å": 1.59, "in_the_perfect_film": "Ga at 1.90 Å (4 O), Ga at 1.90 Å (4 O), Ga at 1.98 Å (5 O)", "moved_from_there_Å": 1.58, "initial-state_shift_in_r²SCAN_eV": -0.6, "of_which_the_change_from_the_perfect_film_eV": -0.75, "shift_with_the_hole_eV": {"r²SCAN": -0.68, "LAK": -0.68, "HSE06": -0.68}}, {"line": "Ga 2p of atom 67", "is": "the most changed metal within 4 Å", "neighbours": "O at 1.90, 1.90, 1.93, 2.01 and 2.03 Å; nearest metal Ga at 2.86 Å", "from_the_defect_Å": 3.57, "in_the_perfect_film": "O at 1.87, 1.90, 1.91, 1.92 and 2.05 Å; nearest metal Ga at 2.82 Å", "moved_from_there_Å": 0.19, "initial-state_shift_in_r²SCAN_eV": 0.0, "of_which_the_change_from_the_perfect_film_eV": 0.34, "shift_with_the_hole_eV": {"r²SCAN": -0.07, "LAK": -0.03, "HSE06": -0.06}}], "other_atoms_within_4_Å": {"columns": "the atom (and its neighbours), its distance from the defect in Å, its initial-state shift in r²SCAN, and the change in that from the perfect film, in eV", "rows": ["Ga 56 (4 O) 1.45 -0.12 -0.18", "Ga 58 (5 O) 1.99 -0.18 -0.15", "O 102 (Ga3) 2.09 -0.13 0.67", "Ga 18 (4 O, was 5 O) 2.28 0.02 -0.02", "O 175 (Ga2, was Ga3) 2.41 -0.51 -0.20", "O 123 (Ga3) 2.44 0.10 0.15", "O 98 (Ga4) 2.53 -0.04 0.07", "O 135 (Ga3) 2.54 -0.25 -0.09", "Ga 12 (4 O) 2.71 -0.36 0.16", "O 110 (Ga3) 2.92 0.32 -0.15", "O 173 (Ga3) 2.96 -0.54 -0.40", "O 95 (Ga3) 3.21 0.31 -0.28", "Ga 3 (5 O) 3.31 -0.16 -0.32", "O 161 (Ga3) 3.62 -0.02 -0.29", "Ga 20 (5 O) 3.65 -0.07 -0.07", "Ga 68 (5 O) 3.67 -0.19 -0.07", "O 109 (Ga3) 3.68 -0.48 0.09"]}, "initial-state_shifts_in_r²SCAN_of_the_cell's_107_O": {"mean_change_from_the_perfect_film_of_the_11_within_4_Å_eV": -0.11, "greatest_eV": {"here": 0.67, "at_the_same_sites_in_the_perfect_film": 0.71}, "number_over_+0.8_eV": {"here": 0, "at_the_same_sites_in_the_perfect_film": 0}}, "rough_addition_to_the_shifts_beside_the_defect_if_it_were_alone,_with_no_background_or_free_carriers,_as_a_point_charge_in_the_film's_calculated_static_permittivity_eV": 0.47, "mean_seconds_for_one_hole_on_16_vCPUs,_with_the_last_two_starting_from_r²SCAN's_orbitals": {"the start in PBEsol": 465, "r²SCAN": 455, "LAK": 476, "HSE06": 3050}, "run_times": ["r²SCAN ground state, with core levels and field gradients, in VASP, 2 runs (179 to 180 atoms): 736 to 787 s each on 16 vCPUs (AMD EPYC).", "single points with a core hole in r²SCAN, then LAK, then HSE06, in VASP, 2 runs (179 atoms): 3,807 to 5,088 s each on 16 vCPUs (AMD EPYC, Intel Xeon).", "LAK ground state, with core levels and field gradients, in VASP (179 atoms): 722 s on 16 vCPUs (AMD EPYC).", "HSE06 ground state, with core levels and field gradients, in VASP (179 atoms): 2,917 s on 16 vCPUs (AMD EPYC)."]}